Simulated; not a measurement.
{"formula": "Rb3K2TlF6", "space_group": "C2/m", "property": "elastic stiffness", "method": {"name": "r²SCAN, from the stresses under strains of about 1% with the atoms relaxed, at 0 K", "program": "dft", "known_error": "In our tests of r²SCAN on semiconductors and insulators without moments, the bulk modulus was typically 6% from the measured one (167 crystals), and the shear modulus 4%, mostly too high (57)."}, "notes": ["The constants are the independent ones, in Voigt's notation, with x along a and y in the plane of a and b.", "The first three moduli are a polycrystal's, as Hill's means of Reuss's and Voigt's bounds, and they give the sound speeds and the Debye temperature. The hydrostatic bulk modulus is a single crystal's, in the limit of zero pressure. The minimum conductivity is Cahill's estimate of what vibrations alone would carry in the same solid fully disordered, at high temperature, and isn't the crystal's.", "An elastically stable crystal can still have unstable vibrations.", "The values leave out spin–orbit coupling.", "The remaining notes are on the crystal's structure and ground state.", "Without spin–orbit coupling, the gap in r²SCAN of a halide of Tl or Pb is typically about 10% too narrow.", "With spin–orbit coupling a gap in r²SCAN is usually too narrow, so it needn't be nearer the real one than the gap without."], "structure": {"cell": {"a": 17.004, "b": 3.9, "c": 7.824, "beta": 103.3}, "sites": [["Rb", "2a", 0, 0, 0], ["Rb", "4i", 0.3344, 0, 0.6675], ["K", "4i", 0.3323, 0, 0.1647], ["Tl", "2c", 0, 0, 0.5], ["F", "4i", 0.1672, 0, 0.5942], ["F", "4i", 0.17, 0, 0.0758], ["F", "4i", 0.4953, 0, 0.2473]], "relaxed_in": "r²SCAN", "starting_structure": "a calculated one from the Alexandria database"}, "values": {"bulk_modulus_GPa": 33.2, "shear_modulus_GPa": 14.9, "young_modulus_GPa": 39.0, "poisson_ratio": 0.3, "elastically_stable": true, "elastic_constants_GPa": {"C11": 65.7, "C12": 16.5, "C13": 18.1, "C22": 51.2, "C23": 31.2, "C33": 50.8, "C44": 24.9, "C55": 12.6, "C66": 11.1, "C15": 6.5, "C25": -3.6, "C35": -3.1, "C46": -3.8}, "density_g_per_cm3": 4.29, "hydrostatic_bulk_modulus_GPa": 33.2, "bulk_modulus_bounds_GPa": [33.2, 33.2], "shear_modulus_bounds_GPa": [13.4, 16.5], "universal_anisotropy_index": 1.2, "bulk_over_shear_modulus": 2.22, "young_moduli_along_x_y_z_GPa": [53.3, 31.1, 30.4], "linear_compressibilities_along_x_y_z_per_TPa": [9.88, 10.4, 9.8], "longitudinal_sound_speed_km_per_s": 3.52, "transverse_sound_speed_km_per_s": 1.87, "mean_sound_speed_km_per_s": 2.08, "debye_temperature_K": 225, "minimum_lattice_thermal_conductivity_W_per_m_K": 0.53}, "ground_state": {"method": "r²SCAN", "program": "dft", "energy_above_hull_meV_per_atom": 13, "magnetic_order": "none"}, "run_times": {"this_property": ["r²SCAN relaxation in a fixed cell for the elastic constants, 8 runs (12 atoms, 80 k-points): from 6 s to 19 s (both of those: 3 steps) on 16 vCPUs (Intel Xeon), summing to 99 s."]}}